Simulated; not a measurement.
{"formula": "Fe3Al", "space_group": "Fm-3m", "property": "relaxed structure and ground state", "method": {"name": "BLYP", "program": "dft", "in_general": "The crystal is relaxed with density functional theory in a plane-wave PAW code, using BLYP, a GGA functional, with spin. DFT starts from a learned potential's guess (PET-MAD or PET-OMat) where that lies near the starting structure, and from the starting structure too where the guess goes far. A few collinear magnetic orders are tried wherever a moment survives, and the relaxation keeps the starting symmetry unless such an order lowers it. All this is at 0 K, for perfectly ordered crystals, without zero-point energy, spin–orbit coupling, a Hubbard U or long-range dispersion forces."}, "values": {"volume_Å3_per_atom": 12.24, "density_g_per_cm3": 6.6, "formation_energy_eV_per_atom": -0.188, "band_gap_eV": 0.0, "magnetic_order": "ferromagnetic", "net_spin_moment_μB_per_formula_unit": 5.98, "largest_atomic_spin_moment_μB": 2.41}, "structure": {"cell": {"a": 5.807}, "sites": [["Fe", "4a", 0, 0, 0], ["Fe", "8c", 0.25, 0.25, 0.25], ["Al", "4b", 0.5, 0.5, 0.5]], "relaxed_in": "BLYP", "starting_structure": "a calculated one from the Materials Project", "before_relaxation": {"space_group": "Fm-3m", "cell": {"a": 5.774}, "sites": [["Fe", "4a", 0, 0, 0], ["Fe", "8c", 0.25, 0.25, 0.25], ["Al", "4b", 0.5, 0.5, 0.5]]}}, "notes_on_the_results": {"notes": ["Relaxed Fe₃Al: space group Fm-3m, 4 atoms in the primitive cell, 12.24 Å³ per atom, 6.60 g/cm³", "Neighbours: Fe1 has 8 Fe at 2.51 Å and 6 Al at 2.90 Å. Fe2 has 10 Fe (4 at 2.51 and 6 at 2.90 Å) and 4 Al at 2.51 Å. Al has 14 Fe (8 at 2.51 and 6 at 2.90 Å).", "Formation energy: −0.188 eV per atom, from ferromagnetic bcc Fe (space group Im-3m) and fcc Al (space group Fm-3m).", "Magnetism: ferromagnetic, with a net moment of 5.98 μB per formula unit (μ₀M = 1.423 T). The moments within atomic spheres, whose radii are about 0.4 of each atom's shortest bond and so grow with it, are Fe1 2.41, Fe2 1.92, Al −0.09 μB.", "This is the lowest state found from 14 collinear starts. On the structure relaxed from parallel spins, rougher runs with fewer k-points give the states these energies in meV per Fe, by the share of pairs that are opposed: parallel, 0; 1/4 of Fe1–Fe2 at 2.52 Å and half of Fe2–Fe2 at 2.90 Å, +55; 1/4 of Fe1–Fe2 at 2.52 Å and 1/3 of Fe2–Fe2 at 2.90 Å, +70. With each relaxed and with the full k-points, the best other state of this shape lies 49 meV per Fe higher. The list leaves out further states, from +101 up.", "Band gap (BLYP): none, so it is a metal. The density of states at the Fermi level, averaged over about 0.1 eV, is 0.83 per eV per atom. Its spin polarisation is 55%, in favour of the minority spin."]}, "run_times": {"this_calculation": ["BLYP single point, 14 runs: from 4 s (4 atoms, 6×6×6 k-mesh, spin-polarised) to 13 s (16 atoms, 216 k-points, spin-polarised, light settings) on 4 vCPUs (AMD EPYC), summing to 1.8 min.", "BLYP single point (16 atoms, 480 k-points, spin-polarised): 19 s on 16 vCPUs (Intel Xeon).", "BLYP relaxation, 2 runs (4 atoms, spin-polarised, 5 steps): 5 s (9×9×9 k-mesh) and 16 s (16×16×16 k-mesh) on 4 vCPUs (AMD EPYC).", "BLYP relaxation, 4 runs (spin-polarised): from 5 s (8 atoms, 500 k-points, 6 steps) to 24 s (16 atoms, 200 k-points, 7 steps) on 16 vCPUs, summing to 62 s.", "BLYP single point, 3 runs (spin-polarised, light settings): from 13 s (8 atoms, 432 k-points) to 30 s (4 atoms, 9×9×9 k-mesh) on 4 vCPUs (AMD EPYC), summing to 64 s.", "BLYP single point with band energies (4 atoms, 16×16×16 k-mesh, bands at 145 k-points, spin-polarised): 7 s on 4 vCPUs (AMD EPYC).", "Together these used 35 vCPU-minutes."]}}